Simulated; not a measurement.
{"material": "amorphous SiO₂/largely crystalline HfO₂ with an oxide layer of 75% Th and 25% Mg", "family": "dipole layers between amorphous silica and largely crystalline hafnia", "design": {"dopant": "Th", "codopant": "Mg", "share": 25}, "added_cations_1e14_per_cm2": {"Mg": 1.81, "Th": 5.44}, "method": "Learned potentials made this structure. NEP89 quenched the two films, and PET-MAD relaxed them, and then, with every mass set to 25 u, melted the middle of the stack at 5000 K, held it at 3200 K for 4.5 ps, cooled it to 1400 K in 9 ps and then to 100 K, and relaxed it. r²SCAN at 500 eV (PAW, Γ point, dipole correction) then relaxed it for up to 12 steps, towards 0.12 eV/Å. Atoms tagged 0 stayed where the potentials put them, and those tagged 2 moved as one body. The undoped stacks' and crystalline oxides' values were calculated beforehand in the DFT code, with the same PAW files. A threshold shift is the vacuum step of a blank, which is the same stack with a layer of HfO₂, less this stack's.", "check_against_measurements": "This method missed its check: for six elements, differences between mean shifts were 0.32 V off, where 0.25 was allowed and predicting no change gives 0.44. That supports a large change's direction, and not its size. The other quantities are unchecked. No measured shift was compared for Th.", "limits": "There is no silicon channel, gate metal or fixed charge, and the layer was put at the interface by hand. The potentials have no explicit long-range electrostatics. PET-MAD's energies favour large dipoles more than r²SCAN's do, so it probably exaggerates differences between layers. The slab's free faces can set its gap. The melt's height is fixed by an assumed volume for each oxide, which the added thickness mostly repeats.", "note": "This is one small glass. Its step scatters from glass to glass by 0.6 to 1.2 V, depending on the layer, so only the mean of many is a prediction. A state's shares are as the DFT code divides it among the atoms, and another division would give other shares.", "zero_of_the_shifts": "The blank only adds HfO₂ to HfO₂, which should shift nothing, yet its vacuum step lies 0.26 ± 0.05 V from that of the stack with no layer, for an unknown cause. So the zero of these shifts is unsure by about that much, and those from the blank were mostly more negative than the measured ones.", "threshold_shift_of_all_cells_V": {"mean": -0.426, "standard_error": 0.066, "cells": 126, "mean_from_the_stack_with_no_layer": -0.151}, "r2SCAN": {"vacuum_step_hafnia_less_silica_eV": -0.765, "slab_gap_eV": 4.364, "highest_filled_state_shares": {"Si": 0.01, "O": 0.9, "Hf": 0.01, "Th": 0.07, "Mg": 0.01}, "lowest_empty_state_shares": {"Si": 0.05, "O": 0.45, "Hf": 0.03, "Th": 0.44, "Mg": 0.02}, "threshold_shift_V": -0.608, "largest_force_left_eV_per_angstrom": 0.1, "dopants": {"Mg": {"effective_coordination_number": 4.3, "oxygen_bond_angstrom": 2.013, "share_of_its_oxygens_on_Si": 0.56, "share_of_its_oxygens_on_Hf": 0.33}, "Th": {"effective_coordination_number": 5.06, "oxygen_bond_angstrom": 2.305, "share_of_its_oxygens_on_Si": 0.48, "share_of_its_oxygens_on_Hf": 0.56}}, "Si_O_Si_bridges": 40, "oxygens_on_one_Si": 16, "O_O_bonds": 0}, "structure_from_the_learned_potentials": {"cell_angstrom": [10.5, 10.5, 29.0], "elements": "Si Si Si O Si O Si O O O O Si Si Si Si O O Si O Si Si O O Si O Si O O Si O O Si O Si O Si Si O Si Si Si O O O O O O O O Si O O O O Si O O O O O O O O O O O O O O O O O O Hf Hf O O O O O O O O O Hf O O O O O O O O Hf O O O Hf O Hf O O Hf O Hf Hf Hf O O O Hf O O Hf Hf O O Hf O O Hf Hf O O O Hf Hf O O Hf Hf O Hf O O O O Hf Hf O O Hf O O O O O Th O Th O O Mg Mg Th O O O O Th O O O O Th Th", "tags": "1011110001110111010111011010011010000100011100000101010010010000010101112111121121112221222121112212112211222222221122221121211112112121121212211111111111111111111111", "positions_angstrom": [[2.968, 7.116, 11.075], [4.583, 10.281, 6.024], [4.667, 5.194, 12.355], [0.85, 0.137, 11.01], [0.01, 1.089, 13.676], [8.198, 4.081, 10.007], [7.96, 3.932, 8.41], [3.571, 0.845, 5.266], [2.392, 4.998, 7.528], [0.184, 7.491, 14.013], [6.282, 7.004, 9.578], [7.376, 7.422, 10.707], [2.43, 1.911, 5.783], [6.779, 9.167, 13.166], [4.704, 2.726, 10.584], [2.86, 0.37, 9.502], [4.439, 0.126, 7.627], [1.011, 8.829, 14.368], [9.932, 1.533, 7.282], [8.182, 4.563, 11.555], [10.212, 1.299, 10.798], [6.962, 8.751, 11.544], [4.771, 2.489, 8.805], [1.83, 9.757, 10.066], [5.086, 4.265, 11.014], [3.667, 1.329, 8.429], [3.186, 6.551, 9.552], [2.744, 3.464, 5.355], [8.448, 7.494, 6.581], [10.442, 10.034, 14.12], [9.952, 1.858, 14.976], [3.612, 7.319, 6.311], [1.702, 6.365, 11.678], [7.721, 10.218, 5.843], [0.664, 5.128, 5.662], [2.115, 6.365, 8.36], [6.062, 6.389, 8.05], [0.29, 2.737, 10.527], [2.249, 4.91, 5.903], [8.604, 1.15, 8.136], [9.87, 1.815, 5.679], [3.204, 2.444, 11.176], [0.757, 8.873, 9.262], [8.994, 7.623, 10.324], [9.361, 3.34, 5.341], [0.924, 1.578, 5.214], [7.606, 2.42, 7.951], [9.434, 7.773, 7.859], [8.337, 8.736, 5.541], [10.196, 7.635, 9.218], [4.711, 6.505, 7.19], [5.554, 1.576, 11.395], [7.852, 10.403, 7.455], [9.502, 1.266, 12.311], [9.651, 4.77, 6.085], [9.295, 4.494, 7.658], [0.642, 6.321, 9.069], [6.132, 10.405, 5.497], [3.072, 6.178, 5.255], [7.598, 3.443, 12.513], [4.128, 8.732, 5.725], [7.008, 7.414, 7.275], [8.808, 6.131, 5.751], [6.715, 4.896, 8.039], [2.352, 7.602, 7.321], [2.388, 9.138, 13.56], [8.712, 0.802, 5.099], [2.813, 8.785, 10.941], [2.51, 1.845, 7.41], [9.037, 0.886, 9.705], [4.333, 6.72, 11.85], [9.622, 5.112, 12.127], [8.654, 1.675, 23.827], [3.362, 6.796, 19.77], [5.95, 5.493, 18.422], [4.514, 7.029, 18.142], [4.027, 10.021, 17.783], [8.624, 3.426, 21.873], [9.756, 6.803, 18.072], [7.649, 7.998, 13.894], [0.969, 8.661, 23.901], [3.513, 6.67, 15.207], [4.713, 5.253, 20.226], [10.002, 5.164, 20.19], [4.778, 5.163, 22.357], [8.657, 8.667, 23.837], [8.621, 10.414, 21.881], [1.495, 10.092, 19.373], [5.898, 3.417, 22.061], [3.408, 1.668, 23.839], [8.627, 6.925, 21.872], [4.533, 1.63, 20.308], [0.654, 6.92, 22.072], [0.706, 5.328, 18.366], [1.695, 7.192, 18.831], [1.124, 4.99, 16.484], [3.41, 8.658, 23.827], [7.368, 6.916, 23.453], [9.796, 1.664, 20.293], [10.034, 5.171, 22.358], [6.287, 9.318, 16.529], [8.785, 5.307, 14.947], [7.362, 3.421, 23.453], [3.375, 6.897, 21.879], [8.558, 0.117, 19.688], [3.337, 0.094, 19.615], [10.034, 8.666, 22.37], [3.368, 10.42, 21.882], [3.369, 3.408, 21.873], [3.408, 5.154, 23.833], [10.034, 1.669, 22.365], [0.967, 1.669, 23.896], [0.964, 5.169, 23.891], [7.365, 10.418, 23.461], [3.931, 1.796, 16.569], [1.54, 8.834, 15.918], [0.646, 3.419, 22.075], [2.119, 10.415, 23.471], [6.218, 8.664, 23.885], [0.647, 10.416, 22.087], [8.835, 3.288, 19.501], [5.726, 8.851, 18.374], [6.213, 5.168, 23.882], [5.842, 1.737, 16.233], [8.654, 5.175, 23.824], [8.667, 6.771, 19.754], [3.76, 3.36, 19.593], [0.816, 4.138, 14.134], [7.878, 1.813, 18.583], [2.117, 6.911, 23.464], [10.001, 3.873, 15.674], [4.26, 8.704, 20.143], [4.777, 1.668, 22.363], [6.707, 10.072, 19.501], [6.215, 1.674, 23.886], [6.938, 7.329, 19.0], [9.52, 8.683, 20.091], [4.786, 8.662, 22.36], [9.02, 6.589, 13.546], [5.893, 10.418, 22.077], [2.906, 1.929, 18.378], [2.118, 3.415, 23.462], [5.9, 6.913, 22.062], [2.344, 4.823, 19.417], [3.348, 4.544, 13.042], [6.425, 5.681, 16.567], [7.568, 4.896, 19.454], [0.456, 8.845, 17.958], [5.158, 9.268, 13.438], [1.36, 4.11, 12.004], [7.315, 0.15, 13.629], [9.952, 3.723, 17.889], [7.378, 1.558, 12.249], [2.575, 4.936, 15.02], [3.46, 0.536, 12.756], [9.145, 10.168, 17.757], [3.577, 0.599, 14.977], [5.025, 3.701, 18.12], [8.065, 3.015, 15.969], [6.199, 4.061, 15.242], [3.832, 3.48, 15.623], [5.785, 5.258, 13.484], [7.491, 6.111, 11.711], [1.478, 1.581, 13.194], [4.053, 8.581, 15.433], [7.797, 0.787, 16.223]]}, "structure_after_r2SCAN": {"cell_angstrom": [10.5, 10.5, 29.0], "elements": "Si Si Si O Si O Si O O O O Si Si Si Si O O Si O Si Si O O Si O Si O O Si O O Si O Si O Si Si O Si Si Si O O O O O O O O Si O O O O Si O O O O O O O O O O O O O O O O O O Hf Hf O O O O O O O O O Hf O O O O O O O O Hf O O O Hf O Hf O O Hf O Hf Hf Hf O O O Hf O O Hf Hf O O Hf O O Hf Hf O O O Hf Hf O O Hf Hf O Hf O O O O Hf Hf O O Hf O O O O O Th O Th O O Mg Mg Th O O O O Th O O O O Th Th", "tags": "1011110001110111010111011010011010000100011100000101010010010000010101112111121121112221222121112212112211222222221122221121211112112121121212211111111111111111111111", "positions_angstrom": [[2.966, 7.137, 11.035], [4.583, 10.281, 6.024], [4.697, 5.26, 12.261], [0.805, 0.087, 10.96], [0.128, 1.128, 13.576], [8.168, 4.01, 10.014], [7.96, 3.932, 8.41], [3.571, 0.845, 5.266], [2.392, 4.998, 7.528], [0.274, 7.505, 13.904], [6.296, 7.007, 9.565], [7.405, 7.429, 10.671], [2.43, 1.911, 5.783], [6.869, 9.181, 13.076], [4.754, 2.776, 10.538], [2.849, 0.401, 9.508], [4.439, 0.126, 7.627], [1.11, 8.844, 14.204], [9.932, 1.533, 7.282], [8.184, 4.563, 11.541], [10.246, 1.313, 10.728], [7.002, 8.789, 11.451], [4.771, 2.489, 8.805], [1.821, 9.758, 10.017], [5.142, 4.32, 10.931], [3.667, 1.329, 8.429], [3.2, 6.519, 9.53], [2.744, 3.464, 5.355], [8.448, 7.494, 6.581], [10.542, 10.047, 13.921], [10.126, 1.842, 14.924], [3.612, 7.319, 6.311], [1.682, 6.414, 11.616], [7.721, 10.218, 5.843], [0.664, 5.128, 5.662], [2.115, 6.365, 8.36], [6.062, 6.389, 8.05], [0.388, 2.693, 10.336], [2.249, 4.91, 5.903], [8.604, 1.15, 8.136], [9.87, 1.815, 5.679], [3.259, 2.486, 11.107], [0.777, 8.873, 9.182], [9.034, 7.622, 10.323], [9.361, 3.34, 5.341], [0.924, 1.578, 5.214], [7.606, 2.42, 7.951], [9.434, 7.773, 7.859], [8.337, 8.736, 5.541], [10.216, 7.638, 9.204], [4.711, 6.505, 7.19], [5.62, 1.636, 11.347], [7.852, 10.403, 7.455], [9.58, 1.4, 12.257], [9.651, 4.77, 6.085], [9.295, 4.494, 7.658], [0.64, 6.312, 9.045], [6.132, 10.405, 5.497], [3.072, 6.178, 5.255], [7.586, 3.493, 12.556], [4.128, 8.732, 5.725], [7.008, 7.414, 7.275], [8.808, 6.131, 5.751], [6.715, 4.896, 8.039], [2.352, 7.602, 7.321], [2.481, 9.102, 13.388], [8.712, 0.802, 5.099], [2.84, 8.791, 10.836], [2.51, 1.845, 7.41], [9.012, 0.887, 9.705], [4.357, 6.787, 11.775], [9.662, 5.072, 12.015], [8.767, 1.856, 23.592], [3.478, 6.955, 19.532], [6.08, 5.694, 18.186], [4.617, 7.222, 17.885], [4.154, 10.205, 17.58], [8.736, 3.607, 21.637], [9.87, 6.955, 17.852], [7.77, 8.03, 13.779], [1.082, 8.842, 23.665], [3.58, 6.648, 15.066], [4.836, 5.438, 19.983], [10.121, 5.333, 19.973], [4.891, 5.344, 22.122], [8.77, 8.848, 23.601], [8.734, 10.596, 21.645], [1.62, 10.267, 19.152], [6.011, 3.598, 21.825], [3.521, 1.849, 23.604], [8.739, 7.106, 21.636], [4.662, 1.818, 20.076], [0.766, 7.101, 21.836], [0.817, 5.461, 18.152], [1.825, 7.323, 18.568], [1.224, 5.044, 16.294], [3.522, 8.84, 23.592], [7.48, 7.098, 23.218], [9.93, 1.841, 20.07], [10.147, 5.352, 22.123], [6.423, 9.428, 16.359], [8.902, 5.362, 14.82], [7.475, 3.602, 23.218], [3.487, 7.078, 21.644], [8.684, 0.296, 19.479], [3.447, 0.28, 19.404], [10.147, 8.847, 22.135], [3.481, 10.601, 21.647], [3.482, 3.589, 21.638], [3.52, 5.335, 23.598], [10.147, 1.85, 22.13], [1.08, 1.85, 23.66], [1.077, 5.35, 23.656], [7.478, 10.6, 23.226], [4.012, 1.791, 16.346], [1.641, 8.893, 15.751], [0.759, 3.6, 21.839], [2.231, 10.596, 23.235], [6.331, 8.845, 23.649], [0.76, 10.597, 21.852], [8.917, 3.446, 19.31], [5.841, 9.024, 18.205], [6.326, 5.349, 23.647], [5.918, 1.795, 15.962], [8.767, 5.356, 23.588], [8.778, 6.926, 19.531], [3.909, 3.533, 19.321], [0.874, 4.115, 13.974], [7.958, 1.972, 18.428], [2.23, 7.092, 23.228], [10.084, 3.901, 15.535], [4.381, 8.871, 19.921], [4.89, 1.849, 22.128], [6.835, 10.243, 19.299], [6.328, 1.855, 23.651], [7.05, 7.505, 18.798], [9.659, 8.845, 19.87], [4.898, 8.844, 22.125], [9.125, 6.61, 13.41], [6.006, 10.599, 21.841], [3.022, 2.093, 18.161], [2.231, 3.596, 23.226], [6.012, 7.094, 21.827], [2.473, 4.979, 19.187], [3.367, 4.595, 12.888], [6.593, 5.833, 16.352], [7.679, 5.079, 19.239], [0.554, 8.98, 17.776], [5.26, 9.261, 13.367], [1.403, 4.098, 11.862], [7.419, 0.167, 13.498], [10.033, 3.859, 17.706], [7.442, 1.608, 12.177], [2.639, 4.939, 14.848], [3.542, 0.513, 12.615], [9.266, 10.317, 17.554], [3.628, 0.569, 14.813], [5.177, 3.896, 17.851], [8.159, 3.05, 15.762], [6.267, 4.125, 15.126], [3.902, 3.466, 15.39], [5.803, 5.349, 13.389], [7.529, 6.118, 11.663], [1.576, 1.598, 13.044], [4.134, 8.546, 15.326], [7.875, 0.83, 16.025]]}, "run_times": ["melt and quench of 2 cells with the learned potential PET-MAD, 64 runs (166 atoms): 3,061 to 6,061 s each on 4 vCPUs (AMD EPYC, Intel Xeon).", "r²SCAN relaxation, 127 runs (166 atoms): 162 to 914 s each on 16 vCPUs (AMD EPYC, Intel Xeon).", "HSE06 single point, 4 runs (166 atoms): 492 to 948 s each on 16 vCPUs (AMD EPYC, Intel Xeon)."]}